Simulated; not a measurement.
{"capacitor": "A film of wurtzite Al₀.₆₇Sc₀.₃₃N (0001), 10 cation planes thick, at the polar bulk's lattice, between Ru(0001) electrodes", "model": "It's a periodic stack at 0 K, which starts as one domain with abrupt, coherent interfaces, though the search may move their outermost anions. One slab of the electrode joins the film's top to the next image's bottom, which shorts the capacitor. The cell's area is 82.9 Å², each plane has 9 of the film's cations, and the electrodes are strained onto it. The alloy is one ordered arrangement, with the same composition in every layer, and its rarer cations in zigzag chains of neighbours across the film, so its gap can differ from a random alloy's. Unless a change is named, the film starts stoichiometric, in whole bilayers. Polarisation is counted from the flat, layered form's, so it points to the metal-polar face.", "method": "Plane-wave PAW DFT in VASP 6.6.1 at 520 eV, with 2 irreducible k-points, Gaussian smearing of 0.15 eV and no spin. For each face the learned potential PET-MAD proposed structures, from a basin-hopping search of the registry and the outermost atoms' places, at one orientation of the electrode. Where it found several low ones, they were ranked by three DFT steps each, in a film of 6 cation planes whose middle was held as in the bulk. The whole stack's atoms and its third cell vector were then relaxed in r²SCAN+rVV10, with PET-MAD proposing the steps. Every other method is a single point on that structure. A barrier is the distance from the Fermi level to the film's band edge, extrapolated to its outermost cations along the straight line of the electrostatic potential at its middle's atoms, whose slope is the field. In a polar (001) fluorite that line is fitted with a tail from each face, which falls to 31% a plane, so its field is the one that the middle would have without the faces' distortions. r²SCAN+rVV10's edges are those of a crystal that repeats the film's middle, on a Γ-centred mesh and without spin–orbit coupling. Each other method's edges are those, moved by its difference from r²SCAN+rVV10 in the bulk. r²SCAN+rVV10, PBEsol, LDA and RPBE, whose gaps are too small, are each self-consistent in the whole stack, as is TASK, whose gap is wider. The values with HSE06's edges keep r²SCAN+rVV10's potential and Fermi level in the stack. The polarisation is the Berry phase of the crystal that repeats the middle, and the displacement field adds the electrons' response to the film's field, by PBEsol's optical permittivity. A layer's offset is null where it lacks a fifth or more of the bulk's anions. A contact is a pair within 1.2 times the sum of its covalent radii, and isn't a bond where anions lie between two metals.", "known_errors": "These ideal interfaces miss our marks against measured ones, which are rough, oxidised and full of defects. Our 52 barriers with HSE06's edges are a mean of 0.6 eV (28%) off, counting three that we couldn't calculate as wholly wrong, and their changes between electrodes 0.47 eV (94%), with 71% of signs right. In GaN the Fermi level always came out too near the valence band, by up to 1.2 eV. In our own tests, HSE06 in the whole stack differed from its edges alone by a mean of 0.15 eV, and by up to 0.7 (25%). An electrode twice as thick moved two stacks' barriers by up to 0.07 eV (3%), and Quantum ESPRESSO matched VASP's PBEsol barriers to a mean of 0.01 eV (under 1%). The barriers' changes on switching also miss our mark. Eight are a mean of 0.7 eV (130%) from measured ones, which is worse than guessing no change. SrRuO₃'s screening length on BaTiO₃ is 2.1 and 3.4 times two measured ones. An electrode twice as thick moved two stacks' changes by 0.05 eV (14 and 10%). Faces of nearly the same energy can have very different barriers, and the search can miss a lower one. Between HfO₂, Hf₀.₅Zr₀.₅O₂ and ZrO₂ on one electrode, beyond the usual shift between those films, 30% of the barriers differed by over 0.25 eV (14% of their mean), and the worst by 2.5 eV, which can reverse the change on switching. So such a difference may come from the face that was found, and not from the film or electrode.", "numerical_checks": "The relaxation took 5 DFT points, and left a largest force of 0.025 eV/Å. A single point with spin ended with no moment over 0.05 µB. A finer k-mesh moves PBEsol's barriers by up to 0.022 eV (0.8% of its gap), and the voltage across the film from 0.316 to 0.283 V (by 10%).", "the_film's_bulk": {"lattice": "stress-free", "atoms_in_its_cell": 12, "that_cell's_r²SCAN+rVV10_edges_A": [5.636, 5.657, 4.96], "angles_deg": [90.0, 90.0, 119.9], "gaps_eV": {"r²SCAN+rVV10": 3.28, "PBEsol": 2.8, "LDA": 2.75, "RPBE": 2.94, "TASK": 3.93, "HSE06": 4.2}, "the_polar_phase's_r²SCAN+rVV10_polarisation_across_the_film_uC_per_cm2": 106.3, "its_PBEsol_optical_permittivity": 5.7}, "the_electrodes": {"crystal": "hcp Ru", "face": "Ru(0001)", "r²SCAN+rVV10_bulk_a_b_c_A": [2.699, 2.699, 4.255], "principal_strains_to_fit_the_film_percent": [0.8, 0.3], "atomic_planes": 6, "atoms_in_its_first_plane": {"Ru": 13}}, "on_switching": {"about": "The downward state is the upward one inverted. Each polarity has its own lowest interfaces, so these include any change in their bonding or registry, which a real electrode may not follow. The effective screening length is ε₀ times the barrier's change over the displacement field's, and is negative where that bonding outweighs the imperfect screening.", "either_electrode": {"electron_barrier_with_the_polarisation_pointing_away_less_towards_it_eV": {"r²SCAN+rVV10": -0.32, "PBEsol": -0.32, "LDA": -0.31, "RPBE": -0.32, "TASK": -0.33, "the_methods_agree_in_sign": "yes", "PBEsol_on_a_finer_k-mesh": -0.28}, "r²SCAN+rVV10_effective_screening_length_A": -0.013}}, "polarised_upwards": {"outcome": "It stays polar, with 102% of the bulk's polarisation across its middle.", "between_the_outermost_cation_planes_A": 22.39, "barriers_at_the_bottom_and_top_eV": {"HSE06's edges on r²SCAN+rVV10's line-up": {"for_electrons": [1.77, 2.09], "for_holes": [2.47, 2.15]}, "r²SCAN+rVV10": {"for_electrons": [1.43, 1.75], "for_holes": [1.9, 1.57]}, "PBEsol": {"for_electrons": [1.15, 1.47], "for_holes": [1.69, 1.37]}, "LDA": {"for_electrons": [1.11, 1.41], "for_holes": [1.68, 1.38]}, "RPBE": {"for_electrons": [1.25, 1.57], "for_holes": [1.74, 1.42]}, "TASK": {"for_electrons": [1.83, 2.15], "for_holes": [2.15, 1.82]}, "PBEsol_on_a_finer_k-mesh": {"for_electrons": [1.16, 1.44], "for_holes": [1.68, 1.4]}}, "upward_field_in_the_film_MV_per_cm": {"r²SCAN+rVV10": 1.4, "PBEsol": 1.4, "LDA": 1.4, "RPBE": 1.4, "TASK": 1.5}, "r²SCAN+rVV10_in_the_middle": {"upward_polarisation_of_its_structure_at_no_field_uC_per_cm2": 108.0, "upward_displacement_field_uC_per_cm2": 108.8, "strain_across_the_film_percent": 0.2}, "r²SCAN+rVV10_cation_planes_from_the_bottom": {"height_A": [0.0, 2.48, 4.96, 7.45, 9.94, 12.42, 14.91, 17.39, 19.87, 22.39], "cations'_offset_above_their_layer's_anions_A": [0.5, 0.51, 0.51, 0.51, 0.51, 0.51, 0.51, 0.51, 0.5, 0.55], "that_offset_in_the_bulk_A": [0.5, 0.5, 0.5, 0.5, 0.5, 0.5, 0.5, 0.5, 0.5, 0.5], "states_at_the_Fermi_level_per_eV_and_cation": [0.027, 0.0027, 0.00035, 4.8e-05, 1.5e-05, 3.5e-05, 0.00032, 0.0012, 0.013, 0.05], "cations'_mean_Bader_charge_e": [2.2, 2.23, 2.23, 2.23, 2.23, 2.23, 2.23, 2.23, 2.22, 2.12]}, "r²SCAN+rVV10_interfaces": {"bottom": {"outermost_cations_to_the_electrode's_first_plane_A": 2.56, "that_plane's_buckling_A": 0.21, "outermost_non-metals'_heights_beyond_those_cations_A": {"N": [0.25, 0.26, 0.27, 0.44, 0.49, 0.55, 0.71, 0.77, 0.81]}, "contacts_from_the_film_to_the_electrode": [{"pair": "N–Ru", "per_nm2": 16.9, "shortest_and_mean_A": [2.06, 2.3]}, {"pair": "Al–Ru", "per_nm2": 13.3, "shortest_and_mean_A": [2.69, 2.91]}, {"pair": "Sc–Ru", "per_nm2": 13.3, "shortest_and_mean_A": [2.69, 3.13]}], "Bader_charge_of_the_electrode's_nearer_half_e_per_nm2": 2.04, "outermost_non-metals'_mean_Bader_charges_e": {"N": -1.92}, "search": "PET-MAD relaxed 192 structures, and DFT tried 2. In J/m² over the chosen one they had 0.00, 0.30 in r²SCAN+rVV10, roughly, and 0.00, 0.29 on PET-MAD."}, "top": {"outermost_cations_to_the_electrode's_first_plane_A": 2.54, "that_plane's_buckling_A": 0.19, "outermost_non-metals'_heights_beyond_those_cations_A": {"N": [-0.59, -0.59, -0.58, -0.58, -0.56, -0.56, -0.54, -0.54, -0.43]}, "contacts_from_the_film_to_the_electrode": [{"pair": "Al–Ru", "per_nm2": 15.7, "shortest_and_mean_A": [2.6, 2.86]}, {"pair": "Sc–Ru", "per_nm2": 14.5, "shortest_and_mean_A": [2.77, 3.24]}], "Bader_charge_of_the_electrode's_nearer_half_e_per_nm2": -4.23, "outermost_non-metals'_mean_Bader_charges_e": {"N": -2.2}, "search": "PET-MAD relaxed 192 structures, and DFT tried 2. In J/m² over the chosen one they had 0.00, 0.01 in r²SCAN+rVV10, roughly, and 0.00, 0.03 on PET-MAD."}}, "r²SCAN+rVV10_structure": {"formula": "Al60N90Sc30Ru78", "cell_A": [[0.0, 9.81, 0.0], [-8.455, 4.905, 0.0], [-1.84, 4.449, 37.984]], "only_these_atoms_are_printed": "those from 0.7 Å inside the outermost cations' planes to 3.7 Å outside", "atoms_x_y_z_A": "Ru -5.30 6.38 -2.68; Ru -3.45 8.25 -2.65; Ru -2.83 5.73 -2.64; Ru -6.07 8.90 -2.61; Ru -1.44 10.22 -2.60; Ru -2.11 2.92 -2.57; Ru -4.61 3.67 -2.55; Ru -4.03 10.81 -2.53; Ru -7.97 7.15 -2.52; Ru -0.84 7.58 -2.52; Ru -6.67 11.64 -2.50; Ru -7.17 4.53 -2.48; Ru -0.29 4.89 -2.47; N -3.87 6.68 -0.81; N -1.08 1.79 -0.77; N -6.66 7.97 -0.71; N -3.90 3.19 -0.55; N -1.07 7.93 -0.49; N -6.66 11.60 -0.44; N -3.64 9.84 -0.27; N -6.56 4.87 -0.26; N -0.69 4.86 -0.25; Sc -2.81 4.90 -0.08; Sc -0.17 9.76 -0.04; Sc -5.72 9.82 -0.04; Al -5.66 6.52 -0.02; Al -2.85 1.71 -0.01; Al -8.42 8.09 0.00; Al -2.85 8.12 0.02; Al -5.67 13.06 0.07; Al -8.43 11.45 0.09; N -2.74 1.77 21.80; N -5.55 12.90 21.80; N -8.39 11.56 21.80; N -2.75 8.03 21.80; N -0.15 9.79 21.83; N -3.00 4.89 21.83; N -5.55 6.68 21.85; N -8.38 7.99 21.85; N -5.83 9.79 21.96; Sc -6.54 4.87 22.32; Sc -0.95 4.88 22.32; Sc -3.74 9.81 22.35; Al -0.94 8.15 22.39; Al -3.74 6.54 22.40; Al -3.76 3.25 22.41; Al -0.94 1.60 22.41; Al -6.62 11.46 22.43; Al -6.59 8.13 22.44; Ru -6.10 9.72 24.81; Ru -5.45 7.02 24.84; Ru -8.11 7.79 24.85; Ru -4.79 4.38 24.93; Ru -6.78 12.34 24.94; Ru -4.17 11.61 24.94; Ru -2.25 3.63 24.94; Ru -2.86 6.29 24.94; Ru -1.57 1.00 24.95; Ru -7.45 5.14 24.96; Ru -0.28 5.57 24.96; Ru -3.49 8.93 24.97; Ru -0.92 8.18 24.99"}}, "run_times": ["r²SCAN+rVV10 relaxation of the film's bulk crystal in VASP (12 atoms): 1,844 s on 32 vCPUs (AMD EPYC).", "r²SCAN+rVV10, PBEsol, LDA, RPBE, TASK band edges of the film's bulk crystal in VASP (12 atoms): 82 s on 32 vCPUs (Intel Xeon).", "HSE06 band edges of the film's bulk crystal in VASP (12 atoms): 927 s on 32 vCPUs (AMD EPYC).", "r²SCAN+rVV10 Berry phases and PBEsol optical permittivity of the film's bulk crystal in VASP (12 atoms): 672 s on 32 vCPUs (AMD EPYC).", "r²SCAN+rVV10 relaxation of an electrode's bulk crystal in VASP (2 atoms): 217 s on 16 vCPUs (AMD EPYC).", "search for an interface's structure with the learned potential PET-MAD, 2 runs (150 atoms): 624 to 887 s each on 32 vCPUs (Intel Xeon).", "first relaxation of a capacitor with the learned potential PET-MAD, 4 runs (186 to 258 atoms): 15 to 30 s each on 8 vCPUs (AMD EPYC, Intel Xeon).", "r²SCAN+rVV10 relaxation of a capacitor in VASP, with steps from PET-MAD, 4 runs (186 to 258 atoms): 2,527 to 7,322 s each on 32 vCPUs (AMD EPYC).", "r²SCAN+rVV10 single point of a capacitor in VASP, with Bader charges by critic2 (258 atoms): 2,716 s on 32 vCPUs (AMD EPYC).", "PBEsol, LDA, RPBE single points of a capacitor in VASP (258 atoms): 3,318 s on 32 vCPUs (AMD EPYC).", "PBEsol single point of a capacitor in VASP (258 atoms): 3,814 s on 32 vCPUs (AMD EPYC).", "r²SCAN+rVV10 single point of a capacitor with spin in VASP (258 atoms): 8,271 s on 32 vCPUs (AMD EPYC).", "TASK single point of a capacitor in VASP (258 atoms): 1,837 s on 32 vCPUs (Intel Xeon).", "r²SCAN+rVV10 band edges and Berry phase of a crystal that repeats the film's middle in VASP (12 atoms): 109 s on 32 vCPUs (AMD EPYC)."]}